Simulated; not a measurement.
{"formula": "BiGaO3", "space_group": "P2_1/c", "property": "spin–orbit splittings at the band edges", "method": {"name": "r²SCAN with spin–orbit coupling", "program": "dft", "known_error": "In our tests on 11 semiconductors with no atom heavier than tellurium, r²SCAN's split-off energies were typically 5% under the measured ones (in Carrier and Wei, arXiv:cond-mat/0403409), while its gaps are usually too narrow, and its spin splittings have had only one test against measurement (Sakano et al., arXiv:1205.3005)."}, "notes": ["The bands, and so the gap, were made self-consistent with spin–orbit coupling, with no atom moved.", "The crystal has an inversion, which with time reversal keeps every level twofold, so no band's spins are split.", "Coordinates of k are in the reciprocal axes of the conventional cell.", "The remaining notes are on the crystal's structure and ground state.", "With spin–orbit coupling a gap in r²SCAN is usually too narrow, so it needn't be nearer the real one than the gap without."], "caution": "The crystal's structure or ground state is in some doubt; see the notes after the results.", "values": {"r²SCAN_gap_without_the_coupling_eV": 3.57, "r²SCAN_gap_with_the_coupling_eV": 3.34, "valence_top_at": "near k = (0.42, 0, −0.38)", "conduction_bottom_at": "near k = (0.5, 0, −0.08)", "valence_spin_splitting_meV": 0, "valence_spin_splitting_coefficient_α_eV_Å": 0, "conduction_spin_splitting_meV": 0, "conduction_spin_splitting_coefficient_α_eV_Å": 0}, "structure": {"cell": {"a": 7.29, "b": 5.192, "c": 8.456, "beta": 116.82}, "sites": [["Bi", "4e", 0.2073, 0.2255, 0.1151], ["Ga", "4e", 0.4, 0.7411, 0.485], ["O", "4e", 0.1462, 0.6293, 0.4669], ["O", "4e", 0.3239, 0.0815, 0.3893], ["O", "4e", 0.4812, 0.5512, 0.3365]], "relaxed_in": "r²SCAN", "starting_structure": "a calculated one from the Alexandria database"}, "ground_state": {"method": "r²SCAN", "program": "dft", "energy_above_hull_meV_per_atom": 65, "magnetic_order": "none"}, "notes_on_the_results": {"notes": ["Without the coupling, neither edge is a threefold level that lies clear of the other bands, so no split-off energy is given.", "The remaining notes are on the crystal's structure and ground state.", "Another structure of this formula, a measured one (COD 4002370) in space group Pcca, lies 49 meV per atom below the crystal.", "Without spin–orbit coupling, a wide gap in r²SCAN of an oxide of Bi is typically within about 10% of the measured edge of absorption."]}, "run_times": {"this_property": ["r²SCAN+SOC single point with band energies (20 atoms, 36 k-points, with a search for the band edges over many further k-points): 19 s on 16 vCPUs (AMD EPYC)."]}}